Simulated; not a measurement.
{"formula": "Li3BaSr2BiSb2", "space_group": "Amm2", "property": "spin–orbit splittings at the band edges", "method": {"name": "r²SCAN with spin–orbit coupling", "program": "dft", "known_error": "In our tests on 11 semiconductors with no atom heavier than tellurium, r²SCAN's split-off energies were typically 5% under the measured ones (in Carrier and Wei, arXiv:cond-mat/0403409), while its gaps are usually too narrow, and its spin splittings have had only one test against measurement (Sakano et al., arXiv:1205.3005)."}, "notes": ["The bands, and so the gap, were made self-consistent with spin–orbit coupling, with no atom moved.", "The remaining notes are on the crystal's structure and ground state.", "Without spin–orbit coupling, the gap in r²SCAN+rVV10 of a compound of Pb, Bi or Po can be far wider than the real one, as it is in PbTe and Bi₂Te₃.", "With spin–orbit coupling a gap in r²SCAN+rVV10 is usually too narrow, so it needn't be nearer the real one than the gap without."], "structure": {"cell": {"a": 4.838, "b": 13.983, "c": 7.932}, "sites": [["Li", "2a", 0, 0, 0], ["Li", "4d", 0, 0.1228, 0.3518], ["Ba", "2b", 0.5, 0, 0.6662], ["Sr", "4e", 0.5, 0.2127, 0.0227], ["Bi", "2b", 0.5, 0, 0.2262], ["Sb", "4d", 0, 0.1726, 0.7359]], "relaxed_in": "r²SCAN+rVV10", "starting_structure": "a calculated one from the Open Quantum Materials Database"}, "values": {"r²SCAN_gap_without_the_coupling_eV": 1.19, "r²SCAN_gap_with_the_coupling_eV": 0.89, "valence_top_at": "Γ", "conduction_bottom_at": "Γ", "valence_spin_splitting_meV": 0, "valence_spin_splitting_coefficient_α_eV_Å": 0.08, "conduction_spin_splitting_meV": 0, "conduction_spin_splitting_coefficient_α_eV_Å": "under 0.05"}, "ground_state": {"method": "r²SCAN+rVV10", "program": "dft", "energy_above_hull_meV_per_atom": 42, "magnetic_order": "none"}, "notes_on_the_results": {"notes": ["Without the coupling, the valence edge at Γ has three levels within 176 meV. With it, the second pair of levels there lies 121 meV lower than the first, and the third 783 meV lower. The closest fit to one threefold level has a split-off energy of 711 meV. That doesn't count as a value, since without the coupling another level lies 538 meV lower, and the coupling here may be strong enough to mingle the two.", "Without the coupling, the conduction edge isn't a threefold level that lies clear of the other bands, so it gets no split-off energy.", "Spins at the valence edge: the band's two branches lie within 1 meV of each other. Near Γ they part by 2αk, with a linear coefficient α of 0.08 eV Å along [1 0 0], under 0.05 along [0 1 0], and next to nothing at right angles to both. The spins keep mostly to one axis, along [0 1 0]. Their component along it makes up 97% of their squared length, with each direction of k weighted by its splitting squared. But the spin–orbit field that splits the branches keeps less to one axis than the spins do, since they follow it more fully along some axes than along others. The field's share, which is the largest α² over the sum of α² along α's three principal axes, is 82%, and counts as the overall share. Rashba's pattern makes up 34% of the spins' squared length, with the same weights.", "Spins at the conduction edge: the band's two branches lie within 1 meV of each other. Near Γ they have no splitting that is linear in k, or one with a coefficient under 0.05 eV Å. The fit gives about 0.019, which is too small to be resolved here."]}, "run_times": {"this_property": ["r²SCAN single point, 2 runs (9 atoms): 14 s (45 k-points) and 14 s (144 k-points) on 4 vCPUs (Intel Xeon).", "r²SCAN single point with band energies, 2 runs (9 atoms, 45 k-points): 9 s (bands at 4 k-points) and 16 s (bands at 44 k-points) on 4 vCPUs (Intel Xeon).", "r²SCAN+SOC single point with band energies (9 atoms, 45 k-points, with a search for the band edges over many further k-points): 51 s on 16 vCPUs (Intel Xeon).", "Together these used 17 vCPU-minutes."]}}